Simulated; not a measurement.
{"title": "On fluorinated monoclinic ZrO₂(-111), with 18.0 F per nm², one Zr atom takes 3 tfac in exchange for the surface's halide", "sort": "ligand exchange", "process": "A model of a step in thermal atomic layer etching. Materials and reagents are varied systematically, so this pair needn't be a known or workable etch.", "surface": "fluorinated monoclinic ZrO₂(-111), with 18.0 F per nm². The reacting atom is one of the top Zr atoms, chosen for its bonds to F. As prepared it has 5 F and 3 O as neighbours, of which 1 F is terminal. But the starting surface here is a rebuilt form that a search found, 0.85 eV below the prepared one in r²SCAN+rVV10, in which the Zr atom has already come out onto the surface, 6.4 Å from its site, and has 6 F as neighbours. An O and an F have also traded sites 8 Å from that atom, which gives 0.2 eV of that gain.", "notation": "Each energy is that of its equation's right side less the left, so it's negative where energy is released. What isn't in square brackets is a gas. tfac is trifluoroacetylacetonate.", "series": [{"series": "On fluorides and fluorinated surfaces, a metal atom takes 3 tfac in exchange for the surface's halide", "what_changes": "the surface", "here": "fluorinated monoclinic ZrO₂(-111), with 18.0 F per nm²"}, {"series": "On fluorinated monoclinic ZrO₂(-111), with 18.0 F per nm², one Zr atom takes 3 of an anionic ligand in exchange for the surface's halide", "what_changes": "the ligand", "here": "tfac"}, {"series": "On fluorinated monoclinic ZrO₂(-111), with 18.0 F per nm², one Zr atom takes one tfac after another", "what_changes": "their number", "here": 3}], "method": {"slab": "The slab was cut from the bulk crystal, with 3 trilayers, of which the lowest is held. Some of the top layer's O were each exchanged for two F, at places that were sought with the learned potential PET-MAD and ranked in r²SCAN+rVV10. That layer is an oxyfluoride, with about a quarter of the F below the surface. Its back has the same ending, which is held too. For this record DFT relaxed all but the 48 held atoms of the slab's 132 (Zr₃₆O₄₈F₄₈), in a periodic cell of 11.97 by 12.18 Å at 114° (1.33 nm²) that is 30 Å high.", "dft": "Plane-wave PAW DFT in our DFT code, with a cutoff of 570 eV (around which the plane waves fade out), the Γ point alone, Gaussian smearing of 0.02 eV and a dipole correction. Each gas is one molecule in a box, at the same cutoff. Structures were converged on r²SCAN+rVV10's own forces, to 0.03 eV/Å unless a doubt says otherwise, by our optimiser, in which a learned potential only chooses the next point. Each energy is then a single point with a search for lower electronic states, magnetic ones included. The values in HSE06-D3(BJ), rev-vdW-DF2, RPBE and ωB97M-V are such single points on r²SCAN+rVV10's structures, and not those methods' own minima or saddles. RPBE has no dispersion term, so can put a state that dispersion binds, as it does a large adsorbed molecule, far too high.", "search": "Each changed surface was searched with the potential PET-MAD-S 1.6, learned from r²SCAN without spin, with D3(BJ) added, in 480 to 768 relaxations from random starts, short hot dynamics, ligands placed anew and hops of anions. Only forms in which every ligand is whole and bonded to the reacting atom, and no other metal atom has moved by over 1.6 Å, were counted. Those counts include a deeper search, from new starts and with more moves of anions, for the starting surface, the surface with 2 tfac on its Zr atom and 2 F fewer, the surface with 3 tfac on its Zr atom and 3 F fewer and the surface without its Zr atom and 4 F. The prepared surface stays the start unless DFT puts another form over 0.1 eV lower. For the surface with 2 tfac on its Zr atom and 2 F fewer, DFT also relaxed a form that was found from another start, or on the matching slab of Hf. For the surface with 3 tfac on its Zr atom and 3 F fewer, DFT also relaxed a form that was found from another start, or on the matching slab of Hf. A further search began from a form of the state before that DFT had relaxed. The vacancy was also searched without the limit on moves, which found nothing over 0.1 eV below the given form. More starts were then made from these states' forms and their relatives' (with other ligands, or more or fewer, on this slab or a like one), and most were first relaxed and ranked with a second learned potential. Such a start led DFT to the given form of [the starting surface], [the surface with 3 tfac on its Zr atom and 3 F fewer] and [the surface without its Zr atom and 4 F]. This record's counts and times leave out that ranking, and the starts that weren't kept. Molecules' shapes and spins were searched with the learned potential OrbMol-v2. DFT relaxed the lowest one or few of each, and its own lowest is given. A lower form may exist."}, "known_errors": ["This sort missed our check against the temperatures at which chlorosilanes and TiCl₄ begin to etch fluoride powders, which tests only an order. Over 17 cases, the energy of an atom's whole removal from one flat face in r²SCAN+rVV10 put 28 of 38 like pairs (74%) in the measured order, where the mark was 75% and chance gives 50%. Those cases rest on seven slabs, and no other ligand or sort of surface was tested.", "A search with twice the effort and another seed led DFT to a form of one of the changed surfaces over 0.1 eV lower in 11 of 46 repeated cases (by up to 1.33 eV). Those repeats were made without any deeper search. On halides, slabs with 1.5 to 2.1 times the atoms changed 12 cases' energies by 0.076 eV on average (2.1% of their mean size), and by at most 0.22. VASP, on the same structures and where it found the same total moments, changed 26 cases' energies by 0.035 eV on average (1.3% of their mean size), and by at most 0.18. A finer k-mesh changed 24 cases' energies by 0.007 eV on average (0.2% of their mean size), and by at most 0.08.", "With two or more ligands on the atom, one search alone can miss a far lower form. ", "Molecules and crystals passed our check of the changes between like cases, against measured or tabulated enthalpies, which include the vibrations that these energies lack. r²SCAN+rVV10's mean errors, with their shares of the enthalpies' mean size, were 0.17 eV (5%) for 19 sublimations of halides, 0.10 eV (9%) for 13 gaseous dimers and adducts, 0.31 eV (33%) for 9 gas reactions that each exchange two to four F for Cl (half of it from InF₃ alone) and 0.33 eV (35%) for 4 reactions that form gaseous acetylacetonates. In the first two groups its values mostly lie above the enthalpies. On r²SCAN+rVV10's structures the four shares were 4, 8, 50 and 52% in HSE06-D3(BJ); 11, 10, 39 and 46% in rev-vdW-DF2; 43, 42, 41 and 53% in RPBE; 4, 5, 35 and 24% in ωB97M-V.", "Energies are electronic ones, extrapolated to no smearing, with no zero-point, thermal or entropy terms and no spin–orbit coupling. They hold for this slab and coverage, and the slab's size wasn't varied for this case.", "These are differences between minima. No barrier was calculated, nor any decomposition of the ligands, and each gas is the one written molecule, though some would condense or form larger ones."], "doubts": ["Some of these results are doubtful; see the notes after them."], "values": [{"quantity": "energy to take up the last ligand from its acid", "definition": "[the surface with 2 tfac on its Zr atom and 2 F fewer] + Htfac → [the surface with 3 tfac on its Zr atom and 3 F fewer] + HF", "eV": {"r²SCAN+rVV10": 0.08, "HSE06-D3(BJ)": -0.02, "rev-vdW-DF2": 0.16, "RPBE": 0.97, "ωB97M-V": 0.0}, "agreement": "The 4 methods with dispersion lie on both sides of zero, and span 0.18 eV. RPBE, without dispersion, has the same sign as r²SCAN+rVV10."}, {"quantity": "energy for the atom to leave with its ligands", "definition": "[the surface with 3 tfac on its Zr atom and 3 F fewer] → [the surface without its Zr atom and 4 F] + ZrF(tfac)₃", "eV": {"r²SCAN+rVV10": 3.62, "HSE06-D3(BJ)": 3.68, "rev-vdW-DF2": 2.82, "RPBE": -0.39, "ωB97M-V": 3.8}, "agreement": "The 4 methods with dispersion agree on the sign, and span 0.98 eV, or 27% of r²SCAN+rVV10's value. RPBE, without dispersion, has the opposite sign to r²SCAN+rVV10."}, {"quantity": "energy for the atom to leave as its plain halide", "definition": "[the starting surface] → [the surface without its Zr atom and 4 F] + ZrF₄", "eV": {"r²SCAN+rVV10": 2.66, "HSE06-D3(BJ)": 2.46, "rev-vdW-DF2": 2.09, "RPBE": 0.89, "ωB97M-V": 2.71}, "agreement": "The 4 methods with dispersion agree on the sign, and span 0.62 eV, or 23% of r²SCAN+rVV10's value. RPBE, without dispersion, has the same sign as r²SCAN+rVV10."}, {"quantity": "energy of the whole removal from this site", "definition": "[the starting surface] + 3 Htfac → [the surface without its Zr atom and 4 F] + ZrF(tfac)₃ + 3 HF", "eV": {"r²SCAN+rVV10": 2.32, "HSE06-D3(BJ)": 2.22, "rev-vdW-DF2": 2.08, "RPBE": 1.92, "ωB97M-V": 2.14}, "agreement": "The 4 methods with dispersion agree on the sign, and span 0.24 eV, or 10% of r²SCAN+rVV10's value. RPBE, without dispersion, has the same sign as r²SCAN+rVV10."}], "notes": ["With 2 tfac, 1 of the surface's own O has changed site. That state's energy includes this, on which the methods can differ much.", "With 3 tfac, 1 of the surface's own O has changed site. That state's energy includes this, on which the methods can differ much.", "With 3 tfac, the Zr atom has moved 6.6 Å from its place in the rebuilt surface."], "states": {"about": "All of these are r²SCAN+rVV10's, unless a key names another method. An atom's number is its place in the cell, and a bonded neighbour is any atom within about 1.3 times the sum of the covalent radii. A slab's gap and edges are those of the whole thin slab at its k-points, surface states and underside included, so they aren't the material's own. Where a molecule has no bound empty level, its LUMO is a state of its box. The dipole is the whole cell's, and is positive where its positive end is on top. Numbers differ from state to state. Positions are those of the reacting atom, its ligands and their bonded neighbours, or of the atoms around a vacancy, with the vacuum along +z.", "each": [{"state": "the starting surface", "formula": "Zr₃₆O₄₈F₄₈", "other_starts_relaxed_by_dft_lie_higher_by_eV": [0.19, 0.33, 0.33, 0.37, 0.37, 0.43, 0.43, 0.85], "bonded_neighbours_Å": {"Zr112": "F128 1.89, F131 1.89, F95 1.90, F124 2.22, F130 2.22, F127 2.24"}, "bonds_that_tie_it_to_the_surface_Å": {"Zr112": [2.22, 2.22, 2.24]}, "bader_charges_e": {"Zr112": 2.82}, "gap_eV": {"r²SCAN+rVV10": 4.6, "HSE06-D3(BJ)": 5.74}, "band_edges_from_the_vacuum_eV": {"r²SCAN+rVV10": {"highest_filled": -9.79, "lowest_empty": -5.18}, "HSE06-D3(BJ)": {"highest_filled": -10.65, "lowest_empty": -4.91}}, "dipole_e_Å": -0.2, "positions_Å": "F95 0.27 -3.77 18.82; Zr112 -0.48 -2.16 18.16; F124 -1.20 -0.70 16.65; F127 0.88 -2.41 16.40; F128 -1.99 -1.82 19.26; F130 -1.85 -3.40 16.92; F131 0.73 -0.84 18.77"}, {"state": "the surface with 2 tfac on its Zr atom and 2 F fewer", "formula": "Zr₃₆C₁₀H₈O₅₂F₅₂", "other_starts_relaxed_by_dft_lie_higher_by_eV": [0.04, 0.13, 0.19, 0.19, 1.67, 1.72, 1.8, 1.81], "bonded_neighbours_Å": {"Zr112": "O131 2.08, O145 2.10, O140 2.10, O154 2.12, F128 2.11, F100 2.14, F120 2.15"}, "bonds_that_tie_it_to_the_surface_Å": {"Zr112": [2.11, 2.14, 2.15]}, "ligands'_bonds_to_metal_atoms_Å": ["tfac: O131–Zr112 2.08, O140–Zr112 2.10", "tfac: O145–Zr112 2.10, O154–Zr112 2.12"], "rise_from_its_starting_place_Å": -0.07, "bader_charges_e": {"Zr112": 2.79, "O131": -1.21, "O140": -1.23, "O145": -1.2, "O154": -1.22, "sum over the ligands": -1.15}, "gap_eV": {"r²SCAN+rVV10": 3.49, "HSE06-D3(BJ)": 4.33}, "dipole_e_Å": 1.16}, {"state": "the surface with 3 tfac on its Zr atom and 3 F fewer", "formula": "Zr₃₆C₁₅H₁₂O₅₄F₅₄", "other_starts_relaxed_by_dft_lie_higher_by_eV": [0.08, 0.17, 0.29, 0.44, 0.44, 0.66, 1.68, 1.75, 1.93, 2.01], "bonded_neighbours_Å": {"Zr111": "F128 2.10, F125 2.15, O144 2.10, O139 2.11, O158 2.11, O153 2.13, O130 2.14"}, "bonds_that_tie_it_to_the_surface_Å": {"Zr111": [2.1, 2.15]}, "ligands'_bonds_to_metal_atoms_Å": ["tfac: O130–Zr111 2.14, O139–Zr111 2.11", "tfac: O144–Zr111 2.10, O153–Zr111 2.13", "tfac: O158–Zr111 2.11, O167–Zr112 2.08"], "rise_from_its_starting_place_Å": -0.06, "bader_charges_e": {"Zr111": 2.8, "O130": -1.22, "O139": -1.22, "O144": -1.22, "O153": -1.22, "O158": -1.24, "O167": -1.24, "sum over the ligands": -1.83}, "gap_eV": {"r²SCAN+rVV10": 3.15, "HSE06-D3(BJ)": 3.95}, "band_edges_from_the_vacuum_eV": {"r²SCAN+rVV10": {"highest_filled": -6.96, "lowest_empty": -3.81}, "HSE06-D3(BJ)": {"highest_filled": -7.44, "lowest_empty": -3.49}}, "dipole_e_Å": 1.07, "positions_Å": "Zr111 0.72 5.82 18.10; Zr112 4.93 7.19 15.08; F125 -0.27 6.84 16.50; F128 1.62 5.01 16.38; O130 0.37 6.00 20.20; C131 0.63 6.92 21.04; C132 0.27 6.54 22.48; F133 0.63 7.47 23.37; F134 -1.06 6.37 22.57; F135 0.85 5.39 22.82; C136 1.11 8.19 20.77; C137 1.28 8.63 19.44; C138 1.74 10.01 19.12; O139 1.01 7.88 18.45; H140 1.30 8.87 21.58; H141 2.62 9.94 18.48; H142 0.97 10.51 18.53; H143 1.97 10.58 20.02; O144 -1.29 5.23 18.21; C145 -1.89 4.15 18.57; C146 -3.40 4.33 18.78; F147 -3.60 5.29 19.71; F148 -4.00 3.22 19.20; F149 -4.00 4.74 17.65; C150 -1.31 2.93 18.80; C151 0.10 2.77 18.76; C152 0.72 1.43 18.94; O153 0.88 3.75 18.58; H154 -1.94 2.08 19.01; H155 1.13 1.12 17.98; H156 0.00 0.69 19.27; H157 1.55 1.51 19.63; O158 2.78 5.79 18.57; C159 3.84 5.48 19.18; C160 3.73 4.26 20.12; F161 4.80 4.14 20.93; F162 2.64 4.36 20.90; F163 3.64 3.14 19.41; C164 5.06 6.13 19.13; C165 5.44 7.17 18.25; C166 6.63 7.98 18.59; O167 4.83 7.41 17.15; H168 5.79 5.86 19.87; H169 6.51 8.99 18.20; H170 6.81 7.98 19.66; H171 7.49 7.56 18.08"}, {"state": "Htfac", "formula": "C₅H₅O₂F₃", "bonded_neighbours_Å": {"H1": "O11 1.02"}, "bader_charges_e": {"H1": 0.65, "O11": -1.19}}, {"state": "HF", "formula": "HF", "bonded_neighbours_Å": {"H1": "F2 0.92"}, "bader_charges_e": {"H1": 0.72, "F2": -0.72}}, {"state": "the surface without its Zr atom and 4 F", "formula": "Zr₃₅O₄₈F₄₄", "other_starts_relaxed_by_dft_lie_higher_by_eV": [0.06, 0.09, 0.1, 0.12, 0.15, 1.17, 1.21, 1.3, 1.33, 1.37], "bonded_neighbours_Å": {"F123": "Zr105 1.89", "F126": "Zr111 1.89", "F121": "Zr102 1.89", "Zr105": "F123 1.89, F99 2.23, O92 2.12, O109 2.15, O89 2.19, O86 2.23, O79 2.25", "F124": "Zr106 1.90", "Zr112": "F127 1.88, F117 2.12, F100 2.24, F114 2.41, O85 2.06, O109 2.15, O89 2.16", "Zr106": "F124 1.90, F119 2.19, O88 2.11, O108 2.13, O85 2.16, O91 2.25, O80 2.30"}, "gap_eV": {"r²SCAN+rVV10": 4.55, "HSE06-D3(BJ)": 5.69}, "dipole_e_Å": 0.01, "positions_Å": "Zr105 8.45 9.46 14.56; Zr106 14.61 13.20 14.60; Zr112 11.37 10.92 15.24; F121 5.50 10.90 16.69; F123 8.24 9.57 16.44; F124 14.81 12.93 16.47; F126 4.81 7.33 17.01"}, {"state": "ZrF(tfac)₃", "formula": "ZrC₁₅H₁₂O₆F₁₀", "other_starts_relaxed_by_dft_lie_higher_by_eV": [0.05], "bonded_neighbours_Å": {"Zr1": "F2 1.92, O17 2.15, O12 2.15, O40 2.15, O3 2.19, O26 2.19, O31 2.20"}, "bader_charges_e": {"Zr1": 2.76, "F2": -0.69, "O3": -1.23, "O12": -1.23, "O17": -1.21, "O26": -1.24, "O31": -1.23, "O40": -1.23}, "homo_lumo_gap_eV": {"r²SCAN+rVV10": 3.41, "HSE06-D3(BJ)": 4.24}, "positions_Å": "Zr1 10.46 10.40 11.56; F2 9.32 9.28 12.62; O3 11.15 10.31 9.49; C4 10.61 10.70 8.41; C5 11.61 10.78 7.25; F6 11.05 11.21 6.11; F7 12.60 11.62 7.56; F8 12.15 9.58 7.02; C9 9.29 11.02 8.21; C10 8.34 10.89 9.24; C11 6.90 11.18 8.99; O12 8.64 10.52 10.42; H13 8.96 11.33 7.23; H14 6.62 12.07 9.57; H15 6.29 10.36 9.36; H16 6.69 11.36 7.94; O17 11.56 8.57 11.45; C18 12.75 8.32 11.09; C19 12.99 6.84 10.77; F20 12.74 6.09 11.85; F21 12.17 6.44 9.80; F22 14.25 6.59 10.38; C23 13.80 9.22 10.97; C24 13.64 10.57 11.33; C25 14.79 11.52 11.23; O26 12.54 11.06 11.74; H27 14.76 8.87 10.65; H28 14.59 12.21 10.41; H29 14.85 12.11 12.14; H30 15.73 11.01 11.05; O31 10.30 12.51 10.96; C32 10.63 13.57 11.55; C33 10.68 14.79 10.62; F34 11.01 15.92 11.25; F35 11.57 14.58 9.65; F36 9.48 14.98 10.04; C37 10.92 13.73 12.90; C38 10.82 12.65 13.79; C39 11.05 12.85 15.25; O40 10.52 11.47 13.43; H41 11.17 14.71 13.28; H42 11.27 13.88 15.50; H43 11.88 12.21 15.57; H44 10.17 12.51 15.80"}, {"state": "ZrF₄", "formula": "ZrF₄", "bonded_neighbours_Å": {"Zr1": "F5 1.90, F3 1.90, F2 1.90, F4 1.90"}, "bader_charges_e": {"Zr1": 2.75, "F5": -0.69}}]}, "notes_on_the_results": {"doubts": ["In the surface with 2 tfac on its Zr atom and 2 F fewer the ligands come within 2.7 Å of their periodic images, so its energy is that of a crowded layer.", "In the surface with 3 tfac on its Zr atom and 3 F fewer the ligands come within 2.7 Å of their periodic images, so its energy is that of a crowded layer.", "In the surface with 3 tfac on its Zr atom and 3 F fewer, 4 atoms that lay over 6 Å from the site have moved by over 0.9 Å, so its energy includes a wider rearrangement, and may depend on the cell."]}, "run_times": ["r²SCAN+rVV10 relaxation in our DFT code, with the learned potential PET-MAD choosing the steps, 61 runs (127 to 171 atoms): 41 to 379 s each on 16 vCPUs (AMD EPYC, AMD EPYC 9755, Intel Xeon, Intel Xeon 6975P-C).", "r²SCAN+rVV10 single point in our DFT code, with a search for lower electronic states, 61 runs (127 to 171 atoms): 79 to 504 s each on 16 vCPUs (AMD EPYC, AMD EPYC 9755, Intel Xeon, Intel Xeon 6975P-C).", "search for low forms with the learned potential PET-MAD and D3(BJ), 15 runs (127 to 171 atoms): 1,258 to 5,936 s each on 16 vCPUs (AMD EPYC, Intel Xeon).", "search for low forms with the learned potential PET-MAD and D3(BJ), 2 runs (132 atoms): 2,909 to 4,368 s each on 32 vCPUs (AMD EPYC, Intel Xeon).", "rev-vdW-DF2 single point in our DFT code, with a search for lower electronic states, 5 runs (127 to 171 atoms): 83 to 159 s each on 16 vCPUs (AMD EPYC, AMD EPYC 9755).", "RPBE single point in our DFT code, with a search for lower electronic states, 5 runs (127 to 171 atoms): 47 to 110 s each on 16 vCPUs (AMD EPYC, AMD EPYC 9755).", "HSE06-D3(BJ) single point in our DFT code, with a search for lower electronic states, 5 runs (127 to 171 atoms): 18 to 26 s each on one H100.", "ωB97M-V single point in our DFT code, with a search for lower electronic states, 5 runs (127 to 171 atoms): 46 to 64 s each on one H100.", "search for a molecule's low forms with the learned potential OrbMol-v2, 4 runs (2 to 44 atoms): 13 to 299 s each on 8 vCPUs (AMD EPYC, Intel Xeon).", "r²SCAN+rVV10 relaxation of a molecule in our DFT code, with the learned potential OrbMol-v2 choosing the steps, 5 runs (2 to 44 atoms): 12 to 355 s each on 16 vCPUs (AMD EPYC, Intel Xeon).", "r²SCAN+rVV10 single point of a molecule in our DFT code, with a search for lower electronic states, 3 runs (15 to 44 atoms): 43 to 167 s each on 16 vCPUs (AMD EPYC).", "rev-vdW-DF2 single point of a molecule in our DFT code, with a search for lower electronic states, 2 runs (15 to 44 atoms): 20 to 98 s each on 16 vCPUs (AMD EPYC, AMD EPYC 9755).", "RPBE single point of a molecule in our DFT code, with a search for lower electronic states, 2 runs (15 to 44 atoms): 10 to 100 s each on 16 vCPUs (AMD EPYC, Intel Xeon).", "HSE06-D3(BJ) single point of a molecule in our DFT code, with a search for lower electronic states, 2 runs (5 to 15 atoms): 12 to 19 s each on one H200.", "ωB97M-V single point of a molecule in our DFT code, with a search for lower electronic states, 2 runs (5 to 15 atoms): 14 to 22 s each on one H200.", "r²SCAN+rVV10 single point of a molecule in our DFT code, with a search for lower electronic states, 2 runs (2 to 5 atoms): 32 to 44 s each on 8 vCPUs (AMD EPYC).", "rev-vdW-DF2 single point of a molecule in our DFT code, with a search for lower electronic states, 2 runs (2 to 5 atoms): 18 to 20 s each on 8 vCPUs (AMD EPYC).", "RPBE single point of a molecule in our DFT code, with a search for lower electronic states, 2 runs (2 to 5 atoms): 9 to 12 s each on 8 vCPUs (AMD EPYC).", "HSE06-D3(BJ) single point of a molecule in our DFT code, with a search for lower electronic states (2 atoms): 19 s on 8 vCPUs (AMD EPYC).", "ωB97M-V single point of a molecule in our DFT code, with a search for lower electronic states (2 atoms): 66 s on 8 vCPUs (AMD EPYC).", "HSE06-D3(BJ) single point of a molecule in our DFT code, with a search for lower electronic states (44 atoms): 14 s on one H100.", "ωB97M-V single point of a molecule in our DFT code, with a search for lower electronic states (44 atoms): 41 s on one H100."]}